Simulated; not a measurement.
{"material": "amorphous SiO₂/largely crystalline HfO₂ with an oxide layer of 50% B and 50% Ra", "family": "dipole layers between amorphous silica and largely crystalline hafnia", "design": {"dopant": "Ra", "codopant": "B", "share": 50}, "added_cations_1e14_per_cm2": {"B": 3.63, "Ra": 3.63}, "method": "Learned potentials made this structure. NEP89 quenched the two films, and PET-MAD relaxed them, and then, with every mass set to 25 u, melted the middle of the stack at 5000 K, held it at 3200 K for 4.5 ps, cooled it to 1400 K in 9 ps and then to 100 K, and relaxed it. r²SCAN at 500 eV (PAW, Γ point, dipole correction) then relaxed it for up to 12 steps, towards 0.12 eV/Å. Atoms tagged 0 stayed where the potentials put them, and those tagged 2 moved as one body. The undoped stacks' and crystalline oxides' values were calculated beforehand in the DFT code, with the same PAW files. A threshold shift is the vacuum step of a blank, which is the same stack with a layer of HfO₂, less this stack's.", "check_against_measurements": "This method missed its check: for six elements, differences between mean shifts were 0.32 V off, where 0.25 was allowed and predicting no change gives 0.44. That supports a large change's direction, and not its size. The other quantities are unchecked. No measured shift was compared for B. No measured shift was compared for Ra.", "limits": "There is no silicon channel, gate metal or fixed charge, and the layer was put at the interface by hand. The potentials have no explicit long-range electrostatics. PET-MAD's energies favour large dipoles more than r²SCAN's do, so it probably exaggerates differences between layers. The slab's free faces can set its gap. The melt's height is fixed by an assumed volume for each oxide, which the added thickness mostly repeats.", "note": "This is one small glass. Its step scatters from glass to glass by 0.6 to 1.2 V, depending on the layer, so only the mean of many is a prediction. A state's shares are as the DFT code divides it among the atoms, and another division would give other shares.", "zero_of_the_shifts": "The blank only adds HfO₂ to HfO₂, which should shift nothing, yet its vacuum step lies 0.26 ± 0.05 V from that of the stack with no layer, for an unknown cause. So the zero of these shifts is unsure by about that much, and those from the blank were mostly more negative than the measured ones.", "threshold_shift_of_all_cells_V": {"mean": -0.933, "standard_error": 0.08, "cells": 128, "mean_from_the_stack_with_no_layer": -0.669}, "r2SCAN": {"vacuum_step_hafnia_less_silica_eV": 0.071, "slab_gap_eV": 3.91, "highest_filled_state_shares": {"O": 0.93, "Si": 0.0, "Hf": 0.02, "B": 0.02, "Ra": 0.03}, "lowest_empty_state_shares": {"O": 0.7, "Si": 0.25, "Hf": 0.01, "B": 0.02, "Ra": 0.02}, "threshold_shift_V": -1.04, "largest_force_left_eV_per_angstrom": 0.813, "dopants": {"B": {"effective_coordination_number": 2.71, "oxygen_bond_angstrom": 1.339, "share_of_its_oxygens_on_Si": 0.0, "share_of_its_oxygens_on_Hf": 0.7}, "Ra": {"effective_coordination_number": 6.3, "oxygen_bond_angstrom": 2.809, "share_of_its_oxygens_on_Si": 0.19, "share_of_its_oxygens_on_Hf": 0.71}}, "Si_O_Si_bridges": 47, "oxygens_on_one_Si": 2, "O_O_bonds": 0}, "structure_from_the_learned_potentials": {"cell_angstrom": [10.5, 10.5, 29.0], "elements": "O O O Si O O Si O O Si Si Si O O Si Si O Si O Si O Si Si Si O O Si O Si O O O Si Si O O Si O O Si O O Si O O O O O O O O O O Si O Si Si O O Si O O O O O O O O Si O O O O Hf Hf O O O O O O O O Hf Hf O O Hf O O O Hf O O O O Hf Hf O O O O Hf O Hf O O O Hf O Hf Hf O O O O O Hf Hf Hf O O O Hf Hf O O Hf O Hf O O O Hf O Hf O O O O Hf O Hf O O O O O B Ra B O O Ra O O Ra O B O Ra B", "tags": "011011110011110001000010000011011101011110111101000011001110011110001010212112212221211212111111112222111222212212111221122122111222221121122211111111111111111111", "positions_angstrom": [[9.99, 1.163, 5.215], [4.851, 9.851, 12.47], [4.254, 7.691, 13.939], [6.334, 0.602, 7.004], [10.204, 8.296, 9.195], [8.53, 2.968, 12.233], [7.219, 2.954, 11.228], [0.285, 9.269, 11.601], [8.33, 4.993, 7.707], [7.31, 4.896, 8.971], [10.321, 1.885, 9.122], [4.955, 8.681, 9.792], [8.614, 10.009, 10.511], [10.484, 3.074, 10.23], [10.016, 8.405, 7.595], [2.273, 7.023, 6.825], [2.165, 5.665, 5.927], [7.162, 7.394, 10.99], [5.89, 4.426, 8.291], [10.462, 2.546, 6.004], [2.137, 4.033, 7.996], [7.879, 7.685, 5.781], [1.79, 4.945, 12.107], [8.198, 4.75, 6.09], [9.816, 9.944, 7.094], [5.176, 10.099, 6.452], [4.969, 8.501, 6.674], [7.59, 0.715, 5.986], [4.271, 3.48, 11.266], [7.058, 6.189, 9.917], [8.616, 7.689, 7.219], [3.184, 4.043, 12.356], [10.128, 2.877, 11.81], [9.609, 8.765, 10.604], [2.608, 6.528, 8.35], [7.802, 3.781, 9.988], [9.007, 10.452, 5.769], [0.168, 1.392, 12.218], [1.647, 5.303, 10.509], [7.709, 0.554, 9.705], [3.874, 4.298, 9.907], [3.49, 7.952, 6.23], [4.859, 8.146, 12.554], [8.76, 7.578, 11.332], [8.766, 1.57, 9.111], [4.146, 1.87, 11.27], [8.546, 9.016, 5.018], [6.842, 1.426, 10.784], [6.987, 0.029, 8.37], [0.841, 7.789, 6.874], [8.214, 6.169, 5.248], [1.482, 3.083, 5.643], [4.244, 7.8, 11.005], [3.994, 0.268, 11.394], [6.249, 7.796, 5.936], [5.566, 3.624, 6.892], [2.587, 5.079, 9.186], [6.529, 8.676, 10.227], [0.743, 0.67, 9.75], [2.477, 4.132, 6.411], [10.492, 2.224, 7.586], [5.844, 3.694, 11.722], [2.442, 0.066, 11.791], [4.329, 10.173, 9.914], [1.869, 6.118, 13.147], [5.664, 2.043, 7.205], [4.088, 3.887, 6.264], [4.992, 8.235, 8.263], [0.931, 0.26, 11.331], [6.736, 4.058, 5.844], [0.467, 4.032, 12.577], [9.41, 3.754, 5.66], [3.584, 0.51, 21.968], [8.889, 0.386, 19.757], [2.171, 5.767, 22.453], [5.206, 4.048, 18.321], [2.385, 9.229, 20.312], [8.792, 2.268, 23.933], [8.794, 9.264, 23.934], [2.532, 7.614, 18.296], [1.056, 0.518, 22.168], [6.307, 4.019, 22.168], [0.734, 9.268, 23.98], [6.342, 5.71, 18.72], [10.088, 0.517, 23.56], [2.56, 4.073, 18.289], [4.796, 9.306, 19.581], [2.172, 9.267, 22.454], [6.846, 0.982, 15.377], [8.793, 5.769, 23.936], [7.66, 9.263, 20.268], [8.928, 3.826, 19.883], [7.633, 2.22, 20.32], [7.804, 7.161, 18.105], [9.896, 10.258, 17.922], [5.092, 5.795, 20.27], [3.899, 7.551, 19.807], [6.195, 2.271, 18.688], [8.835, 7.512, 21.976], [3.542, 9.265, 23.926], [8.836, 0.513, 21.977], [0.734, 2.268, 23.981], [1.108, 9.151, 18.643], [7.681, 0.927, 18.099], [1.392, 5.86, 18.264], [6.308, 0.52, 22.168], [3.583, 4.014, 21.97], [1.055, 4.017, 22.165], [4.836, 7.517, 23.555], [2.457, 5.768, 20.256], [7.424, 9.268, 22.461], [2.17, 2.268, 22.453], [10.48, 4.414, 18.764], [5.982, 2.268, 23.982], [7.936, 5.765, 20.268], [1.129, 5.746, 16.326], [10.113, 2.076, 19.677], [4.835, 0.516, 23.554], [10.088, 4.017, 23.559], [1.292, 2.477, 18.607], [4.938, 2.258, 20.232], [1.057, 7.516, 22.167], [6.309, 7.519, 22.17], [3.817, 4.082, 19.91], [4.836, 4.017, 23.554], [5.982, 5.767, 23.982], [4.806, 1.016, 18.02], [8.556, 0.078, 16.44], [6.364, 7.385, 12.405], [7.422, 2.268, 22.46], [3.541, 2.265, 23.924], [3.542, 5.768, 23.925], [0.735, 5.766, 23.98], [10.088, 7.516, 23.559], [1.522, 9.0, 16.403], [8.88, 7.703, 19.879], [3.585, 7.513, 21.969], [9.618, 1.676, 15.659], [10.194, 9.319, 20.167], [8.833, 4.016, 21.977], [7.423, 5.768, 22.462], [5.982, 9.27, 23.981], [3.75, 0.501, 19.78], [10.483, 7.279, 18.716], [2.423, 2.401, 20.308], [7.47, 8.868, 16.451], [1.326, 0.672, 15.446], [2.069, 0.556, 18.481], [7.877, 7.576, 16.744], [3.564, 5.352, 15.165], [0.481, 1.687, 15.85], [5.033, 6.969, 17.968], [10.022, 9.63, 15.282], [4.601, 9.299, 16.45], [5.757, 3.244, 15.165], [1.007, 2.7, 16.583], [10.373, 7.368, 14.196], [7.691, 3.967, 18.294], [0.813, 9.906, 15.71], [8.318, 6.724, 15.812], [9.252, 4.298, 16.075], [6.274, 2.113, 15.233]]}, "structure_after_r2SCAN": {"cell_angstrom": [10.5, 10.5, 29.0], "elements": "O O O Si O O Si O O Si Si Si O O Si Si O Si O Si O Si Si Si O O Si O Si O O O Si Si O O Si O O Si O O Si O O O O O O O O O O Si O Si Si O O Si O O O O O O O O Si O O O O Hf Hf O O O O O O O O Hf Hf O O Hf O O O Hf O O O O Hf Hf O O O O Hf O Hf O O O Hf O Hf Hf O O O O O Hf Hf Hf O O O Hf Hf O O Hf O Hf O O O Hf O Hf O O O O Hf O Hf O O O O O B Ra B O O Ra O O Ra O B O Ra B", "tags": "011011110011110001000010000011011101011110111101000011001110011110001010212112212221211212111111112222111222212212111221122122111222221121122211111111111111111111", "positions_angstrom": [[9.99, 1.163, 5.215], [4.941, 10.019, 12.328], [4.106, 8.015, 13.822], [6.334, 0.602, 7.004], [10.18, 8.262, 9.183], [8.583, 2.981, 12.175], [7.257, 2.949, 11.214], [0.359, 9.262, 11.469], [8.33, 4.993, 7.707], [7.31, 4.896, 8.971], [10.325, 1.892, 9.113], [4.963, 8.771, 9.756], [8.634, 10.01, 10.509], [10.507, 3.083, 10.192], [10.016, 8.405, 7.595], [2.273, 7.023, 6.825], [2.165, 5.665, 5.927], [7.136, 7.406, 10.982], [5.89, 4.426, 8.291], [10.462, 2.546, 6.004], [2.137, 4.033, 7.996], [7.879, 7.685, 5.781], [1.826, 4.989, 12.128], [8.198, 4.75, 6.09], [9.816, 9.944, 7.094], [5.176, 10.099, 6.452], [4.969, 8.501, 6.674], [7.59, 0.715, 5.986], [4.306, 3.576, 11.24], [7.035, 6.184, 9.916], [8.616, 7.689, 7.219], [3.294, 4.188, 12.35], [10.18, 2.868, 11.785], [9.592, 8.736, 10.605], [2.608, 6.528, 8.35], [7.813, 3.761, 9.949], [9.007, 10.452, 5.769], [0.159, 1.34, 12.101], [1.668, 5.321, 10.513], [7.719, 0.544, 9.709], [3.916, 4.379, 9.871], [3.49, 7.952, 6.23], [4.831, 8.32, 12.471], [8.724, 7.576, 11.316], [8.775, 1.555, 9.101], [4.099, 1.98, 11.154], [8.546, 9.016, 5.018], [6.85, 1.427, 10.77], [6.987, 0.029, 8.37], [0.841, 7.789, 6.874], [8.214, 6.169, 5.248], [1.482, 3.083, 5.643], [4.183, 7.957, 10.95], [4.027, 0.383, 11.274], [6.249, 7.796, 5.936], [5.566, 3.624, 6.892], [2.583, 5.091, 9.193], [6.53, 8.695, 10.193], [0.801, 0.674, 9.635], [2.477, 4.132, 6.411], [10.492, 2.224, 7.586], [5.886, 3.7, 11.714], [2.482, 0.094, 11.707], [4.365, 10.282, 9.795], [1.805, 6.152, 13.169], [5.664, 2.043, 7.205], [4.088, 3.887, 6.264], [4.992, 8.235, 8.263], [0.966, 0.263, 11.206], [6.736, 4.058, 5.844], [0.584, 3.964, 12.525], [9.41, 3.754, 5.66], [4.284, 1.9, 21.501], [9.516, 1.77, 19.264], [2.871, 7.157, 21.986], [5.871, 5.478, 17.829], [3.089, 10.64, 19.865], [9.492, 3.658, 23.465], [9.494, 10.654, 23.466], [3.242, 9.008, 17.892], [1.756, 1.907, 21.7], [7.007, 5.408, 21.701], [1.434, 10.658, 23.512], [7.057, 7.084, 18.295], [10.788, 1.906, 23.093], [3.261, 5.4, 17.83], [5.479, 10.742, 19.088], [2.872, 10.657, 21.986], [7.407, 1.959, 14.808], [9.493, 7.158, 23.468], [8.326, 10.63, 19.786], [9.59, 5.196, 19.417], [8.286, 3.588, 19.833], [8.596, 8.432, 17.618], [10.516, 11.592, 17.493], [5.799, 7.154, 19.846], [4.638, 8.964, 19.354], [6.871, 3.677, 18.133], [9.535, 8.901, 21.508], [4.242, 10.654, 23.459], [9.536, 1.902, 21.509], [1.434, 3.658, 23.513], [1.798, 10.546, 18.23], [8.319, 2.301, 17.571], [2.091, 7.245, 17.939], [7.008, 1.909, 21.7], [4.282, 5.404, 21.502], [1.754, 5.407, 21.698], [5.535, 8.907, 23.087], [3.173, 7.13, 19.811], [8.124, 10.658, 21.993], [2.87, 3.658, 21.985], [11.201, 5.785, 18.424], [6.682, 3.657, 23.514], [8.617, 7.151, 19.83], [1.935, 6.994, 16.048], [10.753, 3.436, 19.218], [5.535, 1.906, 23.086], [10.788, 5.406, 23.092], [1.923, 3.866, 18.193], [5.632, 3.653, 19.719], [1.757, 8.906, 21.699], [7.009, 8.908, 21.702], [4.531, 5.456, 19.45], [5.535, 5.406, 23.086], [6.682, 7.156, 23.514], [5.424, 2.458, 17.493], [9.209, 1.3, 15.96], [6.262, 7.428, 12.357], [8.122, 3.658, 21.992], [4.24, 3.655, 23.456], [4.242, 7.158, 23.457], [1.435, 7.156, 23.512], [10.788, 8.906, 23.092], [2.25, 10.508, 16.058], [9.568, 9.092, 19.415], [4.284, 8.902, 21.501], [10.167, 2.997, 15.19], [10.859, 10.728, 19.733], [9.533, 5.405, 21.509], [8.123, 7.158, 21.994], [6.682, 10.659, 23.514], [4.433, 1.923, 19.282], [11.204, 8.68, 18.316], [3.096, 3.805, 19.859], [8.134, 10.116, 16.026], [1.911, 2.08, 14.964], [2.707, 1.974, 18.061], [8.71, 8.886, 16.261], [3.879, 5.558, 15.119], [1.02, 3.044, 15.396], [5.799, 8.425, 17.631], [10.716, 10.902, 14.912], [5.321, 10.513, 16.102], [6.791, 4.321, 15.326], [1.557, 4.063, 16.137], [11.854, 8.581, 14.112], [8.38, 5.35, 17.838], [1.452, 11.315, 15.324], [9.298, 8.151, 15.342], [9.869, 5.688, 15.544], [7.103, 3.16, 15.022]]}, "run_times": ["melt and quench of 2 cells with the learned potential PET-MAD, 64 runs (162 atoms): 3,363 to 5,382 s each on 4 vCPUs (AMD EPYC).", "r²SCAN relaxation, 128 runs (162 atoms): 277 to 1,927 s each on 16 vCPUs (AMD EPYC, Intel Xeon).", "HSE06 single point, 4 runs (162 atoms): 402 to 919 s each on 16 vCPUs (AMD EPYC, Intel Xeon)."]}